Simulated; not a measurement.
{"formula": "La2ScAs2", "space_group": "P4/mbm", "property": "magnetic ordering temperature, exchange couplings and magnons", "method": {"name": "r²SCAN linear response, with a classical Monte Carlo", "program": "The DFT code and UppASD 6.0.2"}, "notes": ["The spins are turned slightly, with all the electrons free to relax, and the energy is mapped on E = −Σ J e·e over pairs of unit vectors, so a positive J favours parallel spins.", "The Curie–Weiss temperature is much rougher than an ordering temperature, and can have the wrong sign where couplings compete.", "A coupling's neighbours are the number of such pairs that an atom of its first site has, on average."], "caution": "Some of these results are doubtful; see the notes after them.", "values": {"curie_temperature_K": 67, "mean_field_temperature_K": 80, "curie_weiss_temperature_K": 80, "model_keeps_the_order": true, "magnon_bandwidth_meV": 104, "spin_wave_stiffness_meV_Å2": 469, "exchange_stiffness_pJ_per_m": 0.93, "mean_spins_with_what_they_induce_μB": {"Sc": 0.64}, "chief_couplings": [{"pair": "Sc–Sc", "distance_Å": 4.22, "neighbours": 2, "J_meV": 0.13}, {"pair": "Sc–Sc", "distance_Å": 5.53, "neighbours": 4, "J_meV": 2.65}, {"pair": "Sc–Sc", "distance_Å": 6.95, "neighbours": 8, "J_meV": 0.52}, {"pair": "Sc–Sc", "distance_Å": 8.44, "neighbours": 2, "J_meV": 0.43}, {"pair": "Sc–Sc", "distance_Å": 8.88, "neighbours": 8, "J_meV": 0.55}, {"pair": "Sc–Sc", "distance_Å": 10.09, "neighbours": 8, "J_meV": 0.24}]}, "structure": {"cell": {"a": 7.818, "c": 4.219}, "sites": [["La", "4g", 0.1497, 0.6497, 0], ["Sc", "2b", 0, 0, 0.5], ["As", "4h", 0.3387, 0.8387, 0.5]], "relaxed_in": "r²SCAN+rVV10", "starting_structure": "a calculated one from the Alexandria database"}, "ground_state": {"method": "r²SCAN+rVV10", "program": "dft", "energy_above_hull_meV_per_atom": 81, "magnetic_order": "ferromagnetic"}, "notes_on_the_results": {"notes": ["No d or f shell in it has a moment of over 0.25 μB, so the model takes the atoms with the largest moments for its spins. Such moments needn't act as rigid spins, so its temperatures may be far off.", "In this calculation it is a metal. The moment on La (0.15 μB) counts as induced, and not as a spin. Induced moments are by Hirshfeld's partitioning.", "All of one atom's couplings add up to: Sc +20.6 meV. The model fades them out between 12 and 24 Å, and each sum is of the faded ones, though the chief couplings are given whole.", "In the model this order is stable against every small turn, so no spiral, canting or other order lies lower.", "Moments this small change their size as they turn, which the model leaves out, so the temperatures may be wrong by a factor of two or more.", "The magnons are from linear spin-wave theory without anisotropy. Their stiffness is the geometric mean of three principal values that run from 430 to 570 meV Å². The higher magnons would be broadened by the electrons' spin flips. The model holds these small moments at a fixed size, so its magnons may be far off.", "The response is on a k-mesh of 432 points, with a smearing of 0.1 eV.", "A metal's distant couplings converge slowly. In our test on 142 metals of up to 16 atoms, by the force theorem, a k-mesh 1.5 times as fine, with the couplings faded out by 36 Å, changed the mean-field temperature by a median 1%. It changed those stiffnesses and magnon speeds that we would give as values by a median 3%, and one in ten by over 14%, and it reversed the order's stability against small turns in 9 of the metals.", "The remaining notes are on the crystal's structure and ground state.", "DFT often gives a metal weak moments that the real one lacks, so this one's may not be real."]}, "run_times": {"this_property": ["r²SCAN single point (10 atoms, 72 k-points, spin-polarised, light settings): 12 s on 4 vCPUs (Intel Xeon).", "r²SCAN single point with exchange couplings (10 atoms, 432 k-points, spin-polarised): 5.4 min on 16 vCPUs (Intel Xeon).", "UppASD, classical Heisenberg Monte Carlo temperature scan with the model's ground state and spin waves (2 spins and 454 couplings per cell, supercells of some thousands of spins): 2.4 min on 2 vCPUs (AMD EPYC).", "Together these used 91 vCPU-minutes."]}}